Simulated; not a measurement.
{"formula": "WO3", "space_group": "Im-3", "property": "Bader charges", "method": {"name": "r²SCAN, with Bader's analysis of the density", "program": "our DFT code", "known_error": "In our tests on over 100 crystals, our DFT code's and VASP's mean charges of an element differed by 0.01 e in the median, and by about 0.3 e at most, in perchlorates, where our DFT code's match a calculation with all the electrons."}, "notes": ["A Bader charge is not an oxidation state: in a salt it's usually smaller, and in an alloy it also counts how the atoms share the space.", "Our own script averages the atoms' charges, and gives any maximum of the density on a bond between two like atoms of a non-metal or metalloid to those atoms.", "The values leave out spin–orbit coupling.", "The remaining notes are on the crystal's structure and ground state.", "The gap in r²SCAN is typically 20 to 30% too narrow, by our tests.", "With spin–orbit coupling a gap in r²SCAN is usually too narrow, so it needn't be nearer the real one than the gap without."], "caution": "The crystal's structure or ground state is in some doubt; see the notes after the results.", "structure": {"cell": {"a": 7.476}, "sites": [["W", "8c", 0.25, 0.25, 0.25], ["O", "24g", 0, 0.2159, 0.2802]], "relaxed_in": "r²SCAN", "starting_structure": "a calculated one from the Materials Project"}, "values": {"mean_charges_e": {"W": 3.25, "O": -1.08}, "mean_basin_volumes_Å3": {"W": 8.6, "O": 14.3}}, "ground_state": {"method": "r²SCAN", "program": "our DFT code", "energy_above_hull_meV_per_atom": 41, "magnetic_order": "none"}, "notes_on_the_results": {"notes": ["The remaining notes are on the crystal's structure and ground state.", "The crystal lies 41 meV per atom above another structure of this formula, a measured one (COD 2106293) in space group P-1."]}, "run_times": {"this_property": ["Our DFT code, r²SCAN single point with Bader charges (16 atoms, 6×6×6 k-mesh): 12 s on 4 vCPUs (AMD EPYC)."]}}